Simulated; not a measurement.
{"formula": "Gd2YIrAu2In3", "space_group": "Amm2", "property": "plasma frequency and Fermi velocity", "method": {"name": "r²SCAN", "program": "The DFT code and BoltzTraP2 26.3.1", "known_error": "In our tests on 28 metals, its plasma frequencies missed the measured ones by 13% in the median and were mostly too high, most of all in the magnets Fe and FeSn, at 1.7 and 2.6 times the measured."}, "notes": ["BoltzTraP2 interpolated the bands from 4426 irreducible k-points. The sums over the Fermi surface are at 300 K, without spin–orbit coupling. The plasma frequency is Drude's, unscreened. All electrons are taken to have one mean free path λ, which isn't calculated. Correlations that make electrons heavier are left out.", "These are the figures of the magnetic order that is given, and can change much with that order.", "The remaining notes are on the crystal's structure and ground state.", "r²SCAN can choose the wrong magnetic order in a metal."], "values": {"plasma_frequency_eV": 2.34, "rms_fermi_velocity_1e5_m_per_s": 2.91, "resistivity_times_mean_free_path_1e-16_ohm_m2": 29.1, "lowest_plasma_frequency_eV": 2.12, "highest_plasma_frequency_eV": 2.62, "resistivity_times_mean_free_path_along_best_axis_1e-16_ohm_m2": 21.9, "resistivity_times_mean_free_path_along_worst_axis_1e-16_ohm_m2": 34.9}, "structure": {"cell": {"a": 4.005, "b": 13.252, "c": 7.673}, "sites": [["Gd", "4d", 0, 0.1993, 0], ["Y", "2a", 0, 0, 0.4028], ["Ir", "2a", 0, 0, 0.8026], ["Au", "4e", 0.5, 0.1662, 0.3014], ["In", "2b", 0.5, 0, 0.0536], ["In", "4e", 0.5, 0.1252, 0.6746]], "relaxed_in": "r²SCAN", "starting_structure": "a calculated one from the Open Quantum Materials Database"}, "ground_state": {"method": "r²SCAN", "program": "dft", "energy_above_hull_meV_per_atom": 0, "magnetic_order": "antiferromagnetic"}, "notes_on_the_results": {"notes": ["The plasma frequency is 2.62 eV along a, 2.25 along c and 2.12 along b, with a root mean square of 2.34. On their own k-mesh, these sums have 0.56 states per eV and atom at the Fermi level.", "The resistivity times λ is 21.9 × 10⁻¹⁶ Ω m² along a, 34.7 along b and 34.9 along c, with a harmonic mean of 29.1."]}, "run_times": {"this_property": ["r²SCAN single point with band energies, 24 runs (18 atoms, 240 k-points, spin-polarised): from 2.2 min (bands at 38 k-points) to 20 min (bands at 443 k-points) on 16 vCPUs (Intel Xeon), summing to 3.3 h.", "BoltzTraP2, band interpolation and Boltzmann transport, 5 runs (18 atoms): from 2 s (16 bands, 38 irreducible k-points) to 20 s (18 bands, 1,586 irreducible k-points) on 4 vCPUs (AMD EPYC), summing to 35 s.", "BoltzTraP2, band interpolation and Boltzmann transport (18 atoms, 18 bands, 4,426 irreducible k-points): 85 s on 32 vCPUs (AMD EPYC).", "Together these used 53 vCPU-hours."]}}